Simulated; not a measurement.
{"formula": "Ca2PdPtGe4", "space_group": "Amm2", "property": "electric field gradients and quadrupole couplings", "method": {"name": "r²SCAN", "program": "our DFT code", "known_error": "These runs use's own PAW data, which differ from the ground state's."}, "notes": ["The gradients are for atoms at rest. Vzz is the tensor's principal value of largest size. A coupling is the size of eQVzz/h, for the isotope's tabulated quadrupole moment Q (Stone, IAEA, INDC(NDS)-0833, 2021). A site's number counts its element's sites in the structure's order.", "Spin–orbit coupling is left out, which can move the gradients at and beside Pt. In our tests it moved some heavy elements' by next to nothing, and Bi's in Bi₂Se₃ by over half.", "We haven't compared a gradient at Pt with measurement, so the known error doesn't cover it."], "caution": "Some of these results are doubtful; see the notes after them.", "values": {"sites": {"Ca1": {"Vzz_1e21_V_per_m2": 1.03, "asymmetry": 0.94, "isotope": "43Ca", "quadrupole_coupling_size_MHz": 1.01, "highest_NQR_line_MHz": 0.197}, "Ca2": {"Vzz_1e21_V_per_m2": -1.5, "asymmetry": 0.38, "isotope": "43Ca", "quadrupole_coupling_size_MHz": 1.48, "highest_NQR_line_MHz": 0.313}, "Pd": {"Vzz_1e21_V_per_m2": -3.64, "asymmetry": 0.34, "isotope": "105Pd", "quadrupole_coupling_size_MHz": 58.1, "highest_NQR_line_MHz": 17.1}, "Pt": {"Vzz_1e21_V_per_m2": -12.0, "asymmetry": 0.34, "Vzz_axis": "along b"}, "Ge1": {"Vzz_1e21_V_per_m2": 8.99, "asymmetry": 0.76, "isotope": "73Ge", "quadrupole_coupling_size_MHz": 42.6, "highest_NQR_line_MHz": 6.76}, "Ge2": {"Vzz_1e21_V_per_m2": 9.69, "asymmetry": 0.37, "isotope": "73Ge", "quadrupole_coupling_size_MHz": 45.9, "highest_NQR_line_MHz": 7.57}}}, "structure": {"cell": {"a": 6.738, "b": 4.275, "c": 10.714}, "sites": [["Ca", "2a", 0, 0, 0], ["Ca", "2b", 0.5, 0, 0.1586], ["Pd", "2a", 0, 0, 0.2762], ["Pt", "2b", 0.5, 0, 0.8826], ["Ge", "4c", 0.1985, 0, 0.7169], ["Ge", "4c", 0.3001, 0, 0.4384]], "relaxed_in": "r²SCAN", "starting_structure": "a calculated one from the Open Quantum Materials Database"}, "ground_state": {"method": "r²SCAN", "program": "our DFT code", "energy_above_hull_meV_per_atom": 65, "magnetic_order": "none"}, "notes_on_the_results": {"notes": ["By Löwdin's projections in our DFT code, Pt's d orbitals hold 8.98 electrons, and dxy + dx²−y² − (dxz + dyz)/2 − dz² is +0.05, with z along the axis of Vzz. These counts move charge from anions to cations, so they compare only between sites with like neighbours, and to about 0.03 electron. A positive imbalance makes Vzz more positive, but uneven p orbitals, which aren't counted, often outweigh it.", "The gradient at Pd and Pt is what is left of large parts that cancel. In our repeats of gradients over 0.3 × 10²¹ V/m² that passed our other checks, our DFT code's and VASP's sizes differed by over a quarter at 3 of 36 sites of Pd.", "At Ca1, Ca2, Pd, Ge1 and Ge2, a coarser mesh of k-points may change the gradient by up to a quarter, or by 0.04 × 10²¹ V/m² where it is small.", "Where the asymmetry is near 1, Vzz's sign and axis say little."]}, "run_times": {"this_property": ["Our DFT code, r²SCAN single point with electric field gradients (8 atoms, 2,700 k-points): 3.7 min on 4 vCPUs (Intel Xeon).", "Our DFT code, r²SCAN single point with electric field gradients on a coarser k-mesh as a check (8 atoms, 1,344 k-points): 2.5 min on 4 vCPUs (Intel Xeon).", "Our DFT code, r²SCAN single point (8 atoms, 600 k-points): 52 s on 4 vCPUs (AMD EPYC).", "Together these used 28 vCPU-minutes."]}}